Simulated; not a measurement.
{"formula": "SnGe3Te4", "space_group": "Pmn2_1", "property": "Seebeck coefficient against doping and temperature", "of": {"carriers": "holes"}, "method": {"name": "Boltzmann equation at a constant relaxation time, on r²SCAN's bands with spin–orbit coupling and without rVV10", "program": "The DFT code and BoltzTraP2 26.3.1", "known_error": "In our tests on 18 doped crystals with gaps under 1 eV in r²SCAN, it missed 76 measured coefficients by 24 μV/K in the median, and nine in ten by under 100. Our checks add no k-points between the lines that a note describes, so a value can occasionally be off by several times what they show, above all where many bands cross near an edge, as in a supercell."}, "notes": ["The undoped values hang on the gap, and the coefficient above all on the assumption that electrons and holes have the same relaxation time. At 300 K they hold only for a perfect crystal, since a real one's defects can outnumber so few carriers.", "Each mass is that of one parabolic band with as many holes and the same conductivity or Seebeck coefficient. Those are of the holes alone, and count the undoped crystal's own among them.", "The values without an axis are for grains of all orientations side by side.", "While one sign of carrier conducts, the coefficient depends on how the relaxation time changes with energy, and not on its length. The second set of values has scattering in proportion to the density of states, which in doped crystals missed measurements by more, nearly always falling short, and sometimes had the wrong sign.", "Doping only moves the Fermi level in the static crystal's bands, which is crude at 10²¹ per cm³. Phonon drag and polarons are left out, and whether the crystal can be so doped or so heated isn't calculated.", "The remaining notes are on the crystal's structure and ground state.", "Without spin–orbit coupling, a narrow gap in r²SCAN+rVV10 of a compound of Sb, Te, Hg or Tl can be too wide as well as too narrow."], "caution": "Some of these results are doubtful; see the notes after them.", "structure": {"cell": {"a": 12.126, "b": 6.128, "c": 6.145}, "sites": [["Sn", "2a", 0, 0.2387, 0], ["Ge", "2a", 0, 0.7777, 0.4872], ["Ge", "4b", 0.2495, 0.2838, 0.4846], ["Te", "2a", 0, 0.2435, 0.5167], ["Te", "2a", 0, 0.7458, 0.033], ["Te", "4b", 0.2435, 0.7411, 0.5326]], "relaxed_in": "r²SCAN+rVV10", "starting_structure": "a calculated one from the Alexandria database"}, "values": {"net_doping_per_cm3": [1e+18, 1e+19, 1e+20, 1e+21], "seebeck_coefficient_microvolt_per_K": {"300 K": [455, 265, 118, 47], "600 K": [449, 386, 210, 84], "900 K": [null, 299, 268, 112]}, "seebeck_coefficient_with_scattering_by_density_of_states_microvolt_per_K": {"300 K": [371, 184, 44, 16], "600 K": [397, 284, 111, 30], "900 K": [214, 270, 168, 47]}, "seebeck_coefficient_by_axis_microvolt_per_K": {"a": {"300 K": [472, 279, 123, 54], "600 K": [457, 398, 220, 95], "900 K": [null, 314, 281, 123]}, "b": {"300 K": [446, 255, 109, 27], "600 K": [444, 365, 187, 57], "900 K": [null, 279, 239, 85]}, "c": {"300 K": [null, null, null, 59], "600 K": [null, null, null, 94], "900 K": [null, 294, 293, 120]}}, "conductivity_over_relaxation_time_1e18_per_ohm_m_s": {"300 K": [0.15, 1.5, 13, 88], "600 K": [0.17, 1.2, 11, 83], "900 K": [1.1, 1.6, 9.8, 76]}, "conductivity_over_relaxation_time_by_axis_1e18_per_ohm_m_s": {"a": {"300 K": [0.2, 2.0, 20, 150], "600 K": [0.25, 1.9, 18, 140], "900 K": [1.8, 2.5, 16, 130]}, "b": {"300 K": [0.19, 1.9, 16, 76], "600 K": [0.2, 1.5, 13, 69], "900 K": [1.2, 1.6, 10, 61]}, "c": {"300 K": [null, null, null, 39], "600 K": [null, null, null, 35], "900 K": [0.41, 0.55, 3.5, 32]}}, "undoped_seebeck_coefficient_microvolt_per_K": {"300 K": null, "600 K": null, "900 K": null}, "undoped_seebeck_coefficient_with_scattering_by_density_of_states_microvolt_per_K": {"300 K": null, "600 K": 258, "900 K": 200}, "undoped_seebeck_coefficient_by_axis_microvolt_per_K": {"a": {"300 K": null, "600 K": null, "900 K": null}, "b": {"300 K": null, "600 K": null, "900 K": null}, "c": {"300 K": null, "600 K": null, "900 K": null}}, "undoped_conductivity_over_relaxation_time_1e18_per_ohm_m_s": {"300 K": 0.00021, "600 K": 0.099, "900 K": 1.1}, "undoped_conductivity_over_relaxation_time_by_axis_1e18_per_ohm_m_s": {"a": {"300 K": 0.0003, "600 K": 0.15, "900 K": 1.7}, "b": {"300 K": 0.00026, "600 K": 0.11, "900 K": 1.1}, "c": {"300 K": null, "600 K": null, "900 K": 0.4}}, "undoped_carriers_of_each_sign_per_cm3": {"300 K": 950000000000000.0, "600 K": 5.3e+17, "900 K": 6.9e+18}, "fermi_level_below_the_valence_band_top_eV": {"300 K": [-0.06, 0.0, 0.1, 0.28], "600 K": [-0.19, -0.08, 0.06, 0.27], "900 K": [-0.22, -0.17, 0.0, 0.25]}, "conductivity_mass_in_electron_masses": {"300 K": [0.19, 0.19, 0.21, 0.32], "600 K": [0.23, 0.23, 0.25, 0.34], "900 K": [0.28, 0.28, 0.29, 0.37]}, "seebeck_mass_in_electron_masses": {"300 K": [0.74, 0.77, 0.95, 1.6], "600 K": [1.0, 1.0, 1.1, 1.5], "900 K": [null, 1.2, 1.2, 1.4]}, "highest_power_factor_over_relaxation_time_1e10_W_per_m_K2_s": {"300 K": 22, "600 K": 66, "900 K": null}, "doping_at_that_power_factor_per_cm3": {"300 K": 5e+20, "600 K": 5e+20, "900 K": null}, "seebeck_coefficient_at_that_power_factor_microvolt_per_K": {"300 K": 64, "600 K": 120, "900 K": null}, "with_a_coefficient_of_at_least_100_microvolt_per_K": {"highest_power_factor_over_relaxation_time_1e10_W_per_m_K2_s": {"300 K": 19}, "doping_at_that_power_factor_per_cm3": {"300 K": 1e+20}, "seebeck_coefficient_at_that_power_factor_microvolt_per_K": {"300 K": 101}}, "gap_of_these_bands_eV": 0.49}, "ground_state": {"method": "r²SCAN+rVV10", "program": "dft", "energy_above_hull_meV_per_atom": 41, "magnetic_order": "none"}, "notes_on_the_results": {"notes": ["The undoped crystal's own electrons and holes change the coefficient by 10 μV/K or more up to 10¹⁸ per cm³ at 600 K and up to 10¹⁹ at 900 K, and the second set's often at heavier doping and lower temperature too. Those values hang on the gap, and on giving electrons and holes the same relaxation time. r²SCAN usually makes a gap too narrow.", "The bands have a gap of 0.49 eV, against a gap of 0.57 eV without spin–orbit coupling.", "The sums count the calculated bands' states within 1.2 eV of the band edges, with BoltzTraP2's limit on the Fermi function's argument (fd._FD_XMAX) set to 60. For the second set, our script finds the mean squared velocity at each energy in bins of 0.005 meV, on up to eight randomly shifted k-meshes.", "BoltzTraP2 interpolated the bands from 2,407 k-points that symmetry leaves distinct, and misses further points near the edges by about 4 meV. The crystal's lattice planes lie up to 12.1 Å apart, so each k-point near a band edge was put on a line of 16 across the zone, at right angles to those planes. As a check, the sums were repeated with lines of half as many, and with a Fourier series that is smoother from one line to the next, each time with other random shifts. That changes the given tables of Seebeck coefficients and conductivities by 5% or less, with a coefficient's size taken as at least 86 μV/K and at most 500. Any that it changes by over 5%, or doesn't give, is null, as is an axis's coefficient wherever its conductivity is. So is any mass or power factor that rests on one, or itself changes by over 10%, or whose best doping isn't settled.", "The highest power factor is sought among the dopings of 10¹⁷ to 10²¹ per cm³ that give the coefficient the carriers' own sign, and leave the Fermi level within 0.5 eV of the gap. At 300 K its coefficient is under 100 μV/K in size, so the carriers' own conduction of heat would leave a poor thermoelectric."]}, "run_times": {"this_property": ["r²SCAN single point, 2 runs (16 atoms): 14 s (18 k-points) and 39 s (100 k-points) on 4 vCPUs (AMD EPYC).", "r²SCAN single point with band energies, 4 runs (16 atoms, 48 k-points): from 17 s (bands at 26 k-points) to 39 s (bands at 65 k-points) on 16 vCPUs, summing to 1.8 min.", "r²SCAN single point with band energies (16 atoms, 48 k-points, bands at 7 k-points): 32 s on 4 vCPUs (AMD EPYC).", "r²SCAN+SOC single point with band energies, 18 runs (16 atoms, 48 k-points): from 73 s (bands at 27 k-points) to 10 min (bands at 144 k-points) on 16 vCPUs, summing to 90 min.", "BoltzTraP2, band interpolation and Boltzmann transport, 3 runs (16 atoms, 48 bands): from 89 s to 2.0 min (both of those: 2,407 irreducible k-points) on 4 vCPUs, summing to 5.3 min.", "Together these used 25 vCPU-hours."]}}